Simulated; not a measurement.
{"material": "GaN with P on 4.17% of the anion sites, stress-free", "series": ["Wurtzites with 2 P on anion sites, in a cell of 48 formula units, stress-free: the host changes", "GaN with n P on anion sites, in a cell of 48 formula units, stress-free: the number n changes"], "method": "Plane-wave PAW DFT in our DFT code, with static nuclei, in a neutral periodic cell of 48 formula units, Ga48P2N46. Structures were searched with the learned potential PET-MAD, which also proposed the steps, and relaxed on r²SCAN+rVV10's forces at the k-point (¼, ¼, ¼). Values in r²SCAN, PBEsol and LDA are each relaxed again in that functional, on its own lattice, and HSE06's are single points on the r²SCAN+rVV10 structures. Energies, gaps and charges are taken on four k-points that include Γ, after a search for lower electronic states, which also tries spin in the main method, and in the others if the gap is narrow. A gap is between the last filled and the first empty level there, a defect's included. The smooth cutoff is centred at 570 eV, or 510 eV in HSE06. The cell's size and c/a are free, and it keeps its hexagonal or cubic shape. Coordinations are Hoppe's effective ones, with their weighted bond lengths. PET-MAD tried each compensating vacancy or guest anion on each site in turn, separately in each stress-free phase. The layered structure is the wurtzite's own cell, relaxed with each column's mean buckling held at zero, so it needn't be a minimum. Two cells' levels are lined up by the mean electrostatic potential at their N atoms. There is no vibrational, surface or interface energy.", "known_errors": ["The checks against measurements give mean differences, for r²SCAN+rVV10 unless another method is named. Our marks were set beforehand. A value's is in brackets, and changes between compositions or stresses have to be within 50% of their size, with 80% going the right way.", "The lattice constant a, against AlScN and GaScN films: 0.8% off on 13 values (mark 1%); the changes are 31% off; 9 of 9 go the right way. This met our marks.", "The ratio c/a, against AlScN, AlBN, GaScN and ZnMgO films: 0.9% off on 20 values (mark 1.5%); the changes are 33% off; 12 of 12 go the right way. This met our marks.", "The HSE06 gap, against AlScN, AlBN, AlYN and ZnMgO films: 12% off on 13 values (mark 10%); the changes are 39% off; 7 of 8 go the right way. This missed our marks.", "The dopant's share past which rock salt is lower than wurtzite, against where it first appears in films: 33% off on 4 values (mark 25%). This missed our marks. It's 49% against 35 to 40% in AlScN, 37% against 58% in ZnMgO, and 19% against 30% in AlCrN.", "Other dopants weren't checked, nor the effects of vacancies or strain.", "VASP's r²SCAN+rVV10 differs by 1% on 7 energies (of 339 meV per formula unit on average).", "In undoped crystals, on 33 energies (of 350 meV per formula unit on average), the differences from the RPA are 3% for r²SCAN+rVV10, 5% for r²SCAN, 9% for PBEsol, 6% for LDA and 4% for HSE06.", "A doped cell's stress-free phases are searched twice, the second time harder. So a lower form may remain.", "Another quasi-random arrangement of the dopants changed 36 energies between phases by 5% on average, and 27 meV per formula unit at most."], "doubts": ["Some of these results are doubtful; see the notes after them."], "energy_over_the_wurtzite_phase_meV_per_formula_unit": {"layered hexagonal (held flat)": {"r²SCAN+rVV10": 510.5, "r²SCAN": 513.6, "PBEsol": 485.6, "LDA": 505.2, "HSE06": 509.4, "methods_agree_on_the_sign": "yes"}, "rock salt": {"r²SCAN+rVV10": 927.0, "LDA": 896.7, "HSE06": 975.9, "methods_agree_on_the_sign": "yes among these, but there is no value in r²SCAN and PBEsol"}, "zinc blende": {"r²SCAN+rVV10": 12.5, "r²SCAN": 12.8, "PBEsol": 11.8, "LDA": 10.6, "HSE06": 18.0, "methods_agree_on_the_sign": "yes"}}, "lowest_of_these": {"r²SCAN+rVV10": "wurtzite", "r²SCAN": "wurtzite", "PBEsol": "wurtzite", "LDA": "wurtzite", "HSE06": "wurtzite"}, "changes": {"from": "GaN, stress-free", "the layered hexagonal (held flat) phase's energy over the wurtzite phase's, in meV per formula unit": {"r²SCAN+rVV10": 20.3, "r²SCAN": 18.2, "PBEsol": 17.5, "LDA": 18.2, "HSE06": 19.7, "methods_agree_on_the_sign": "yes"}, "the rock salt phase's energy over the wurtzite phase's, in meV per formula unit": {"r²SCAN+rVV10": 35.7, "LDA": 16.1, "HSE06": 20.8, "methods_agree_on_the_sign": "yes among these, but there is no value in r²SCAN and PBEsol"}, "the zinc blende phase's energy over the wurtzite phase's, in meV per formula unit": {"r²SCAN+rVV10": -1.2, "r²SCAN": -1.2, "PBEsol": 0.2, "LDA": -0.2, "HSE06": -0.9, "methods_agree_on_the_sign": "too close to tell"}, "the wurtzite phase's gap, in eV": {"r²SCAN+rVV10": -0.35, "r²SCAN": -0.35, "PBEsol": -0.35, "LDA": -0.38, "HSE06": -0.42, "methods_agree_on_the_sign": "yes"}, "the wurtzite phase's last filled and first empty levels, in eV": {"HSE06": [0.4, -0.03]}}, "phases": {"wurtzite": {"search": "PET-MAD relaxed 171 starts, of which 171 kept this phase, and r²SCAN+rVV10 refined 7.", "r²SCAN+rVV10": {"a_A": 3.204, "c_A": 5.22, "c_over_a": 1.629, "mean_u": 0.3767, "least_and_most_buckling_of_a_column_A": [0.36, 0.69], "volume_per_cation_site_A3": 23.2, "by_element": {"Ga": {"coordination": 3.9, "bond_A": 1.955, "bader_charge_e": 1.64}, "N": {"coordination": 4.0, "bond_A": 1.951, "bader_charge_e": -1.66}, "P": {"coordination": 4.0, "bond_A": 2.232, "bader_charge_e": -1.14}}}, "r²SCAN": {"a_A": 3.211, "c_A": 5.231}, "PBEsol": {"a_A": 3.21, "c_A": 5.23}, "LDA": {"a_A": 3.18, "c_A": 5.185}, "gap_eV": {"r²SCAN+rVV10": 2.02, "r²SCAN": 2.01, "PBEsol": 1.54, "LDA": 1.75, "HSE06": 2.84}, "lowest_sites_found": [{"what": "P", "bonded_sites": ["Ga", "Ga", "Ga", "Ga"]}, {"what": "P", "bonded_sites": ["Ga", "Ga", "Ga", "Ga"]}]}, "layered hexagonal (held flat)": {"r²SCAN+rVV10": {"a_A": 3.32, "c_A": 4.82, "c_over_a": 1.452, "mean_u": 0.5, "least_and_most_buckling_of_a_column_A": [0.0, 0.0], "volume_per_cation_site_A3": 23.0, "by_element": {"Ga": {"coordination": 3.2, "bond_A": 1.928, "bader_charge_e": 1.67}, "N": {"coordination": 3.3, "bond_A": 1.922, "bader_charge_e": -1.69}, "P": {"coordination": 4.7, "bond_A": 2.251, "bader_charge_e": -1.16}}}, "r²SCAN": {"a_A": 3.32, "c_A": 4.874}, "PBEsol": {"a_A": 3.327, "c_A": 4.83}, "LDA": {"a_A": 3.298, "c_A": 4.779}, "gap_eV": {"r²SCAN+rVV10": 1.68, "r²SCAN": 1.65, "PBEsol": 1.19, "LDA": 1.43, "HSE06": 2.48}, "last_filled_and_first_empty_levels'_shifts_from_the_wurtzite_phase_eV": {"HSE06": [0.26, -0.1]}}, "rock salt": {"search": "PET-MAD relaxed 171 starts, of which 171 kept this phase, and r²SCAN+rVV10 refined 11.", "r²SCAN+rVV10": {"a_A": 4.368, "volume_per_cation_site_A3": 20.83, "by_element": {"Ga": {"coordination": 4.5, "bond_A": 2.037, "bader_charge_e": 1.66}, "N": {"coordination": 4.5, "bond_A": 2.033, "bader_charge_e": -1.69}, "P": {"coordination": 5.1, "bond_A": 2.426, "bader_charge_e": -1.05}}}, "LDA": {"a_A": 4.343}, "gap_eV": {"r²SCAN+rVV10": 1.77, "LDA": 1.46, "HSE06": 2.41}, "last_filled_and_first_empty_levels'_shifts_from_the_wurtzite_phase_eV": {"HSE06": [0.08, -0.34]}, "lowest_sites_found": [{"what": "P", "bonded_sites": ["Ga", "Ga", "Ga", "Ga", "Ga", "Ga"]}, {"what": "P", "bonded_sites": ["Ga", "Ga", "Ga", "Ga", "Ga", "Ga"]}]}, "zinc blende": {"search": "PET-MAD relaxed 171 starts, of which 171 kept this phase, and r²SCAN+rVV10 refined 9.", "r²SCAN+rVV10": {"a_A": 4.528, "volume_per_cation_site_A3": 23.21, "by_element": {"Ga": {"coordination": 3.9, "bond_A": 1.956, "bader_charge_e": 1.62}, "P": {"coordination": 4.0, "bond_A": 2.211, "bader_charge_e": -1.08}, "N": {"coordination": 4.0, "bond_A": 1.951, "bader_charge_e": -1.65}}}, "r²SCAN": {"a_A": 4.538}, "PBEsol": {"a_A": 4.537}, "LDA": {"a_A": 4.495}, "gap_eV": {"r²SCAN+rVV10": 1.89, "r²SCAN": 1.88, "PBEsol": 1.43, "LDA": 1.63, "HSE06": 2.69}, "last_filled_and_first_empty_levels'_shifts_from_the_wurtzite_phase_eV": {"HSE06": [-0.14, -0.28]}, "lowest_sites_found": [{"what": "P", "bonded_sites": ["Ga", "Ga", "Ga", "Ga"]}, {"what": "P", "bonded_sites": ["Ga", "Ga", "Ga", "Ga"]}]}}, "r²SCAN+rVV10_structure_of_the_wurtzite_phase": {"cell_A": [[9.613, 0.0, 0.0], [0.0, 11.1, 0.0], [0.0, 0.0, 10.439]], "fractional_positions": {"Ga": "0.0014 0.0001 0.0013; 0.1667 0.2488 0.0013; 0.9994 0.1668 0.2511; 0.1667 0.4135 0.2512; 0.0014 0.0001 0.5013; 0.1667 0.2488 0.5013; 0.9994 0.1668 0.7511; 0.1667 0.4135 0.7512; 0.0017 0.4995 0.0012; 0.1667 0.7500 0.0012; 0.0042 0.6627 0.2515; 0.1666 0.9165 0.2517; 0.0017 0.4995 0.5012; 0.1667 0.7500 0.5012; 0.0042 0.6627 0.7515; 0.1666 0.9165 0.7517; 0.3320 0.0001 0.0014; 0.4985 0.2528 0.0013; 0.3339 0.1667 0.2511; 0.4973 0.4222 0.2513; 0.3320 0.0001 0.5014; 0.4985 0.2528 0.5013; 0.3339 0.1667 0.7511; 0.4973 0.4222 0.7513; 0.3317 0.4996 0.0012; 0.4985 0.7475 0.0013; 0.3291 0.6629 0.2515; 0.4787 0.9046 0.2522; 0.3317 0.4996 0.5012; 0.4985 0.7475 0.5013; 0.3291 0.6629 0.7515; 0.4787 0.9046 0.7522; 0.6667 0.0003 0.9676; 0.8349 0.2528 0.0013; 0.6666 0.1909 0.2523; 0.8359 0.4221 0.2513; 0.6667 0.0003 0.4676; 0.8349 0.2528 0.5013; 0.6666 0.1909 0.7523; 0.8359 0.4221 0.7513; 0.6667 0.5008 0.0011; 0.8350 0.7474 0.0012; 0.6666 0.6670 0.2512; 0.8547 0.9045 0.2522; 0.6667 0.5008 0.5011; 0.8350 0.7474 0.5012; 0.6666 0.6669 0.7512; 0.8547 0.9045 0.7522", "N": "0.0064 0.0009 0.1881; 0.1667 0.2482 0.1893; 0.9992 0.1665 0.4393; 0.1666 0.4148 0.4391; 0.0064 0.0009 0.6881; 0.1667 0.2482 0.6893; 0.9992 0.1665 0.9393; 0.1666 0.4148 0.9391; 0.0038 0.4991 0.1888; 0.1667 0.7503 0.1893; 0.0018 0.6652 0.4390; 0.1666 0.9162 0.4390; 0.0038 0.4991 0.6888; 0.1667 0.7503 0.6893; 0.0018 0.6652 0.9391; 0.1666 0.9162 0.9390; 0.3270 0.0008 0.1882; 0.4945 0.2582 0.1884; 0.3340 0.1664 0.4394; 0.4992 0.4192 0.4391; 0.3270 0.0008 0.6881; 0.4945 0.2582 0.6884; 0.3340 0.1664 0.9394; 0.4992 0.4192 0.9391; 0.3296 0.4992 0.1888; 0.4953 0.7417 0.1884; 0.3314 0.6653 0.4391; 0.4922 0.9120 0.4365; 0.3296 0.4992 0.6888; 0.4953 0.7417 0.6884; 0.3314 0.6653 0.9391; 0.4922 0.9120 0.9365; 0.8388 0.2582 0.1884; 0.6666 0.1757 0.4366; 0.8340 0.4192 0.4391; 0.8388 0.2582 0.6884; 0.6666 0.1757 0.9366; 0.8340 0.4192 0.9391; 0.6667 0.5009 0.1893; 0.8382 0.7416 0.1884; 0.6666 0.6674 0.4393; 0.8411 0.9119 0.4364; 0.6667 0.5009 0.6893; 0.8382 0.7416 0.6884; 0.6666 0.6674 0.9393; 0.8411 0.9119 0.9364", "P": "0.6667 0.0010 0.1832; 0.6667 0.0010 0.6832"}}, "notes_on_the_results": {"doubts": ["In r²SCAN, the rock salt phase distorted past our own limit of 0.40 Å rms. It ended 0.44 Å rms from that lattice's sites.", "In PBEsol, the rock salt phase distorted past our own limit of 0.40 Å rms. It ended 0.40 Å rms from that lattice's sites."]}, "run_times": ["one phase's search with PET-MAD, and its r²SCAN+rVV10 relaxations in our DFT code, 6 runs (96 atoms): 389 to 1,617 s each on 8 vCPUs (AMD EPYC, AMD EPYC 9755, Intel Xeon).", "one route's r²SCAN+rVV10 relaxations and elastic bands in our DFT code, with starts and steps from PET-MAD (96 atoms): 769 s on 8 vCPUs (AMD EPYC 9755).", "r²SCAN+rVV10 single points in our DFT code, with a search for lower electronic states and Bader charges (96 atoms): 797 s on 8 vCPUs (AMD EPYC 9755).", "the phases, bands and saddle relaxed again in r²SCAN, in our DFT code, with steps from PET-MAD (96 atoms): 859 s on 8 vCPUs (AMD EPYC 9755).", "r²SCAN single points in our DFT code, with a search for lower electronic states (96 atoms): 157 s on 8 vCPUs (AMD EPYC 9755).", "the phases, bands and saddle relaxed again in PBEsol, in our DFT code, with steps from PET-MAD (96 atoms): 564 s on 8 vCPUs (AMD EPYC 9755).", "PBEsol single points in our DFT code, with a search for lower electronic states (96 atoms): 86 s on 8 vCPUs (AMD EPYC 9755).", "the phases, bands and saddle relaxed again in LDA, in our DFT code, with steps from PET-MAD (96 atoms): 368 s on 8 vCPUs (AMD EPYC 9755).", "LDA single points in our DFT code, with a search for lower electronic states (96 atoms): 84 s on 8 vCPUs (AMD EPYC 9755).", "HSE06 single points in our DFT code, with a search for lower electronic states (96 atoms): 43 s on one H100."]}